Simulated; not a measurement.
{"formula": "ZnTa4S8", "space_group": "F-43m", "property": "electric field gradients and quadrupole couplings", "method": {"name": "r²SCAN", "program": "dft", "known_error": "In our tests on 74 crystals, 83 quadrupole couplings of various elements lay typically 10% from the measured ones, and within 25% four times in five, though small ones can be far off."}, "notes": ["The gradients are for atoms at rest. Vzz is the tensor's principal value of largest size. A coupling is the size of eQVzz/h, for the isotope's tabulated quadrupole moment Q (Stone, IAEA, INDC(NDS)-0833, 2021). A site's number counts its element's sites in the structure's order.", "Spin–orbit coupling is left out, which can move the gradients at and beside Ta. In our tests it moved some heavy elements' by next to nothing, and Bi's in Bi₂Se₃ by over half.", "The remaining notes are on the crystal's structure and ground state.", "The ground state's two gaps alone don't show whether spin–orbit coupling has inverted the bands."], "caution": "The crystal's structure or ground state is in some doubt; see the notes after the results.", "structure": {"cell": {"a": 9.991}, "sites": [["Zn", "4a", 0, 0, 0], ["Ta", "16e", 0.3935, 0.3935, 0.3935], ["S", "16e", 0.1344, 0.1344, 0.1344], ["S", "16e", 0.6318, 0.6318, 0.6318]], "relaxed_in": "r²SCAN", "starting_structure": "a calculated one from the Alexandria database"}, "values": {"sites": {"Zn": {"Vzz_1e21_V_per_m2": 0.0}, "Ta": {"Vzz_1e21_V_per_m2": 4.44, "asymmetry": 0.0, "isotope": "181Ta", "quadrupole_coupling_size_MHz": 340, "highest_NQR_line_MHz": 72.9}, "S1": {"Vzz_1e21_V_per_m2": 2.36, "asymmetry": 0.0, "Vzz_axis": "along ⟨111⟩ (towards a neighbouring Zn)", "isotope": "33S", "quadrupole_coupling_size_MHz": 3.95, "highest_NQR_line_MHz": 1.98}, "S2": {"Vzz_1e21_V_per_m2": -0.4, "asymmetry": 0.0, "Vzz_axis": "along ⟨111⟩", "isotope": "33S", "quadrupole_coupling_size_MHz": 0.67, "highest_NQR_line_MHz": 0.335}}}, "ground_state": {"method": "r²SCAN", "program": "dft", "energy_above_hull_meV_per_atom": 16, "magnetic_order": "none"}, "notes_on_the_results": {"notes": ["By Löwdin's projections, S1's p orbital along the axis of Vzz holds 1.62 electrons, and the two across it 1.61 each on average; S2's p orbital along the axis of Vzz holds 1.49 electrons, and the two across it 1.46 each on average. These counts move charge from anions to cations, so they compare only between sites with like neighbours, and to about 0.03 electron. In our tests an imbalance of under 0.2 electron followed the gradient poorly.", "The remaining notes are on the crystal's structure and ground state.", "In r²SCAN, a gap as narrow as this crystal's is often half the real one, or less."]}, "run_times": {"this_property": ["r²SCAN single point with electric field gradients (13 atoms, 6×6×6 k-mesh): 10 s on 4 vCPUs (AMD EPYC).", "r²SCAN single point (13 atoms, 6×6×6 k-mesh): 14 s on 4 vCPUs (AMD EPYC).", "Together these used 96 vCPU-seconds."]}}